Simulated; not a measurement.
{"formula": "In2O3", "space_group": "Ia-3", "property": "point defect", "of": {"defect": "interstitial P"}, "method": {"name": "r²SCAN supercell at one k-point, searched from several starting structures in PBEsol, relaxed in VASP, given its energies by single points in our DFT code, corrected for its size, and set against HSE06's band edges, with VASP's changes of energy in a larger supercell of 160 atoms", "program": "VASP 6.6.1 for the supercells' structures, with our DFT code for their energies, our DFT code for the band edges and the permittivity, and pydefect 0.10.1 for the correction", "known_error": "This sort of defect wasn't checked systematically, but donors' levels deeper than 0.1 eV were 0.4 eV from measured ones on average, and anion vacancies' 0.6 eV; formation energies were 0.5 eV off for Schottky and Frenkel pairs, nearly all in halides, and a like calculation of neutral oxygen vacancies was 0.8 eV off; those tests had no larger supercell. All those tests but the oxygen vacancies' had VASP's energies for the supercells, and not our DFT code's. The cells weren't relaxed again in our DFT code, which would usually change the energies only slightly. A capture's relaxation and emission peak are more sensitive to that."}, "notes": ["The remaining notes are on the crystal's structure and ground state.", "The gap of an oxide of Zn, Cd, In or tetravalent Sn in r²SCAN is often half the real one."], "caution": "Some of these results are doubtful; see the notes after them.", "structure": {"cell": {"a": 10.158}, "sites": [["In", "8a", 0, 0, 0], ["In", "24d", 0.2839, 0, 0.25], ["O", "48e", 0.0954, 0.1402, 0.6321]], "relaxed_in": "r²SCAN", "starting_structure": "a measured one from the Crystallography Open Database"}, "values": {"host_band_gap_eV": 2.6, "stable_charges": null, "transition_levels": [{"charges": "+5/+3", "above_valence_band_eV": null, "below_conduction_band_eV": null}, {"charges": "+3/+2", "above_valence_band_eV": null, "below_conduction_band_eV": null}, {"charges": "+2/+1", "above_valence_band_eV": 2.5, "below_conduction_band_eV": 0.1, "kind": "shallow donor"}, {"charges": "+1/0", "above_valence_band_eV": 2.57, "below_conduction_band_eV": 0.03, "kind": "shallow donor"}], "formation_energy_with_fermi_level_at_valence_band_top_eV": {"+5": -7.68, "+4": null, "+3": -3.62, "+2": -1.26, "+1": 1.24, "0": 3.81}, "formation_energy_with_fermi_level_in_mid_gap_eV": -1.2, "growth_for_these_energies": {"favours_the_defect": "most", "chemical_potentials_from_elements_at_0_K_eV": {"P": -1.39}, "in_equilibrium_with": ["solid InO from Alexandria", "solid In₂O(PO₄) from the Materials Project"]}}, "ground_state": {"method": "r²SCAN", "program": "our DFT code", "energy_above_hull_meV_per_atom": 0, "magnetic_order": "none"}, "notes_on_the_results": {"notes": ["Charges from +5 to −3 were calculated, in a supercell of 80 atoms whose images lie 10.2 Å apart. There, at one mean-value k-point, away from Γ, VASP relaxed 35 defect structures with PBEsol, and then, with r²SCAN, the best at each charge that the defect held. A relaxation stops, often at its first step in the second functional, once it is predicted to gain under 4 meV more in the first or 8 meV in the second, and that gain is counted. One that runs out of steps may have up to 50 meV left. The size correction (after Kumagai and Oba) uses a static permittivity of 10.5.", "Aligned by the mean electrostatic potential, HSE06's valence-band top lies 0.72 eV below r²SCAN's, and its conduction-band bottom 0.21 eV above r²SCAN's, whose gap is 1.66 eV with the supercell's settings. Unless it is said below, a deep level stays put while those edges move, so its depth changes by that edge's shift.", "The formation energies and levels are from single points in our DFT code with r²SCAN, at the same k-point, on the structures that VASP relaxed: the perfect cell's and the defect's at charges of +5, +4, +3, +2 and +1. The elements' energies are our DFT code's too, as the chemical potentials are. The structures, the spins, the orbitals that decide which states count, the band masses, the changes in the larger supercell and the relaxation that follows a capture are VASP's. So are r²SCAN's own gap and band edges above, and the energy by which the perfect crystal traps a carrier, which therefore compares only roughly with the energies here. Any other structure's energy is VASP's, plus the two codes' difference at the nearest of those charges.", "With r²SCAN, VASP also relaxed the states that are stable or nearly so in a larger supercell, of 160 atoms whose images lie 14.4 Å apart, and corrected them likewise. That changed their energies by −0.15 eV at +5, −0.07 eV at +4 and +0.07 eV at +3. The results include those changes, while the structures, the relaxation that follows a capture and any other state's energy are the first cell's. A still larger cell might move (+5/+3) and the formation energy by up to as much again, either way.", "A charge between +5 and +3 may be stable too. The level (+2/+1) is shallow: no deeper state of its electron was found by a search that began in PBEsol, and a hydrogen-like model with a calculated band mass of 0.21 free-electron masses binds it by roughly 0.1 eV. The level (+1/0) is shallow: no deeper state of its electron was found by a search that began in PBEsol, and a hydrogen-like model with a calculated band mass of 0.21 free-electron masses binds it by roughly 0.026 eV.", "At a charge of +3, it has 3 O at 1.61 Å, and one In atom has moved 1.0 Å away from it. At a charge of +5, it has 4 O at 1.54 to 1.56 Å, and one In atom has moved 1.5 Å away from it.", "From its element at 0 K, whatever else that would form, it costs 1.39 eV less.", "At a charge of +5 the correction for the cell's size is 4.5 eV. It takes the charge as a point, and hasn't been tested here at so high a charge, so what rests on that state is less sure than usual.", "O₂ is taken as no richer than at 1000 K and 1 bar, and all else is at 0 K. With the Fermi level near enough to the valence-band top its energy is below zero, so it would form until it had pushed the Fermi level back.", "The size correction reaches 4.5 eV in the first supercell, so the energy at a charge of +5, +4 and +3 is less sure. Each charge's spin was chosen at a k-point that splits degenerate levels, and in PBEsol unless another came close there, so a higher one may be the true one. Only its likeliest places were calculated, so a lower one may have been missed. Only the nearest neighbours are listed, so longer bonds may be left out. HSE06 often makes so wide a gap too narrow, by a few tenths of an eV or, in the widest, by over 2 eV, so levels may lie further from one edge or both than is given, and one just inside the true gap may be missed. The edges' error also passes into the formation energies of charged states, and of those with a shallow or localised carrier.", "The functionals r²SCAN and HSE06 agree that this defect can turn positive (a donor level), but not on its charges: in r²SCAN it is stable at a charge of +5, +3, +2, +1 and 0; in HSE06 at +5, +4, +3, +2, +1 and 0. A level counts here however deep it is, and needn't dope the crystal. Further charges may be stable in r²SCAN. The defect has no settled list of charges in DD-RSH-CAM. Of the levels that can be compared, (+3/+2) differs most: r²SCAN and HSE06 make it shallow by the same hydrogen-like model, and differ by under 1% of the gap. Levels that aren't settled in DD-RSH-CAM are left out of this comparison, and the functionals may differ more on those. These results aren't independent: each hybrid starts from r²SCAN's structures and spins and tries no other charge, and r²SCAN takes HSE06's band edges. The programs differ too, since r²SCAN's energies are our DFT code's and a hybrid's are VASP's, which can account for part of any disagreement. In r²SCAN, the two programs put this defect's levels up to 0.04 eV apart, or 1.6% of the gap.", "At some charges this defect may be lower with a carrier that traps itself beside it, since such a trap wasn't sought at every charge. So the values that this is likeliest to change aren't given, and the others are for the structures that were found."]}, "run_times": {"this_property": ["Our DFT code, r²SCAN single point, 7 runs: from 7 s (40 atoms, 3×3×3 k-mesh) to 3.0 min (81 atoms, 1 k-point, spin-polarised, charged cell) on 4 vCPUs, summing to 10 min.", "Our DFT code, HSE06 single point with band energies (40 atoms, 3×3×3 k-mesh, bands at 4 k-points): 1.7 min on 32 vCPUs (AMD EPYC).", "Our DFT code, r²SCAN single point with band energies (40 atoms, 32 k-points, bands at 4 k-points): 18 s on 4 vCPUs (AMD EPYC).", "Our DFT code, r²SCAN DFPT Γ-point phonons, permittivity and Born charges with their ground state (40 atoms, 3×3×3 k-mesh, further k-points of its own for the field's response): 2.6 min on 16 vCPUs (AMD EPYC).", "pydefect, finite-size charge corrections, 46 runs: 2 to 4 s each on 4 vCPUs, summing to 1.9 min.", "Its runs, timed or not, include those on the perfect crystal, and any on an element, but not those behind its hull of competing phases."]}}